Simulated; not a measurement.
{"formula": "Zr2TaRh", "space_group": "P4/mmm", "property": "Bader charges", "method": {"name": "r²SCAN, with Bader's analysis of the density", "program": "our DFT code", "known_error": "In our tests on over 100 crystals, our DFT code's and VASP's mean charges of an element differed by 0.01 e in the median, and by about 0.3 e at most, in perchlorates, where our DFT code's match a calculation with all the electrons."}, "notes": ["A Bader charge is not an oxidation state: in a salt it's usually smaller, and in an alloy it also counts how the atoms share the space.", "Our own script averages the atoms' charges, and gives any maximum of the density on a bond between two like atoms of a non-metal or metalloid to those atoms.", "Electrons between the atoms, as in an electride, count as an atom's unless the density has a maximum there.", "The values leave out spin–orbit coupling."], "values": {"mean_charges_e": {"Zr": 1.21, "Ta": -0.85, "Rh": -1.56}, "mean_basin_volumes_Å3": {"Zr": 14.9, "Ta": 23.7, "Rh": 22.2}}, "structure": {"cell": {"a": 3.294, "c": 6.98}, "sites": [["Zr", "2g", 0, 0, 0.2652], ["Ta", "1c", 0.5, 0.5, 0], ["Rh", "1d", 0.5, 0.5, 0.5]], "relaxed_in": "r²SCAN", "starting_structure": "a calculated one from the Alexandria database"}, "ground_state": {"method": "r²SCAN", "program": "our DFT code", "energy_above_hull_meV_per_atom": 58, "magnetic_order": "none"}, "run_times": {"this_property": ["Our DFT code, r²SCAN single point with Bader charges (4 atoms, 2,744 k-points): 13 s on 4 vCPUs (AMD EPYC)."]}}